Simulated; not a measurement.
{"formula": "Y4ScIn", "space_group": "P2_1/m", "property": "orbital make-up of the electronic states", "method": {"name": "r²SCAN, with Löwdin's projections of the states", "program": "our DFT code", "known_error": "In our tests on 61 crystals, our DFT code and VASP agreed within 0.05 eV on a centre and 1 point on a share nine times in ten, but another choice of orbitals often changes a share by 10 to 60% of itself, and typically moves a centre by 0.1 eV, or by 0.3 for an early metal's d and 0.7 for a metal's p."}, "notes": ["Our DFT code projects the states on free atoms' orbitals, made orthogonal by Löwdin's method, and our own script averages over energy, so counts and shares are approximate.", "A shell's centre is the mean energy of the middle 80% of its filled states, over all its element's atoms, and its marks are the means around their 10% and 90% points. Its count includes its share of the bonds, so a formally empty shell has one too.", "Energies are from the Fermi level, and states are counted down to −17 eV. A shell may have gaps between its marks, so its centre is a mean and needn't be a level. Weight in a distant band can pull a mark far out, and the centre too.", "Densities of states are of both spins, and are converged to about 5%, except beside narrow peaks and in dips. Those at the Fermi level are averaged over about 0.1 eV, so beside a steep edge they take in its tail.", "The rest of the states lies in shells that aren't named, such as most elements' outer s, or in no orbital, as between the atoms. Most metals' empty p shells aren't projected on, so their neighbours' counts and shares take in part of that weight.", "The d shells of Y and Sc are wide enough to take in part of the neighbours' states, so their weight in the filled states and at the Fermi level can be too high.", "These states are calculated without spin–orbit coupling, which would split In 5p.", "The remaining notes are on the crystal's structure and ground state.", "r²SCAN can give a metal moments that are too large, or that the real one lacks, and can choose the wrong order."], "caution": "The crystal's structure or ground state is in some doubt; see the notes after the results.", "structure": {"cell": {"a": 6.416, "b": 6.627, "c": 8.533, "beta": 99.55}, "sites": [["Y", "2e", 0.0806, 0.25, 0.3448], ["Y", "2e", 0.1596, 0.25, 0.9594], ["Y", "4f", 0.4133, 0.5023, 0.6816], ["Sc", "2e", 0.6652, 0.25, 0.9918], ["In", "2e", 0.8435, 0.25, 0.6395]], "relaxed_in": "r²SCAN", "starting_structure": "a calculated one from the Alexandria database"}, "values": {"filled_shells": {"Y 4d": {"electrons_per_atom": 2.1, "centre_eV": -1.04, "lower_mark_eV": -2.9, "upper_mark_eV": -0.2}, "Sc 3d": {"electrons_per_atom": 1.7, "centre_eV": -0.79, "lower_mark_eV": -1.9, "upper_mark_eV": -0.2}, "In 5s": {"electrons_per_atom": 1.2, "centre_eV": -5.67, "lower_mark_eV": -6.2, "upper_mark_eV": -3.7}, "In 5p": {"electrons_per_atom": 2.6, "centre_eV": -1.67, "lower_mark_eV": -3.1, "upper_mark_eV": -0.5}}, "states_at_the_fermi_level_per_eV_per_atom": 0.82, "mean_states_per_eV_per_atom_in_ranges_from_the_fermi_level": {"−1.5 to 0 eV": 1.1, "−0.3 to 0 eV": 0.95, "0 to 0.3 eV": 0.9, "0 to 1.5 eV": 1.23}, "shares_at_the_fermi_level_percent": {"Y 4d": 64, "Sc 3d": 19, "In 5p": 6, "the rest": 11}, "states_at_the_fermi_level_per_eV_per_atom_of_its_element": {"Y 4d": 0.79, "Sc 3d": 0.93, "In 5s": 0.019, "In 5p": 0.31}}, "ground_state": {"method": "r²SCAN", "program": "our DFT code", "energy_above_hull_meV_per_atom": 118, "magnetic_order": "ferromagnetic", "kind_of_order_is_decided_in_this_method": false}, "notes_on_the_results": {"notes": ["Within 1.5 eV of the Fermi level the density of states, per eV and atom and averaged over about 0.1 eV, is highest (1.47) at −0.45 eV. Within 1.5 eV of the Fermi level it is lowest (0.71) at −1.45 eV.", "The remaining notes are on the crystal's structure and ground state.", "The magnetic order is undecided, since the lowest states are too close to rank with confidence."]}, "run_times": {"this_property": ["Our DFT code, r²SCAN single point with density of states (12 atoms, 180 k-points, 880-point k-mesh for the density of states, spin-polarised): 2.3 min on 16 vCPUs (AMD EPYC)."]}}